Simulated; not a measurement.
{"step": "CNH2* → CNH* + H*", "face": "RhAl(110)", "about": "Part of a network of reactions for the thermal atomic layer deposition of RhAl on itself. The slab was cut from the crystal at rev-vdW-DF2's lattice (a = 2.990 Å), and is 6.4 Å thick, with its lowest 50% of atoms held and Al and Rh outermost. In rev-vdW-DF2 it had the lowest surface energy of 8 endings of 5 low-index faces that aren't polar, each in its smallest cell, at chemical potentials midway between those of the film's equilibria with its two neighbouring solids. In rev-vdW-DF2's tests of this slab with Cl, CO and an adatom, a finer k-mesh than the energies' moved an energy of adsorption by up to 0.04 eV (2.3%), a wider cell (where the site was the same) by 0.009 eV (0.5%), and more held layers by 0.06 eV (3.7%), where the percentages are of those energies' mean size.", "method": "Plane-wave PAW DFT in our DFT code. rev-vdW-DF2 made the structures and vibrations, from starts that learned potentials proposed, and r²SCAN+rVV10, optB88-vdW and RPBE are single points on those structures. optB88-vdW is close kin to rev-vdW-DF2, so their agreement shows little, and RPBE has no dispersion, so it binds large fragments too weakly. A star marks what is adsorbed. Each fragment is alone in its cell on a clean face, where a film that grows is crowded and rough. Energies are electronic, with no zero-point energy unless they say so. The slab is Al32Rh32, with its lowest 32 atoms held, in a cell of 1.01 nm² by 22.5 Å, with a dipole correction. Its k-mesh is 2×2 shifted for structures and 3×3 for energies, which are extrapolated from a Gaussian smearing of 0.2 eV. Each energy had a search for lower electronic states. rev-vdW-DF2's also tested for a magnet, and the other methods have spin only where it found one. Wavenumbers are with the slab held still, so by the reduced mass the stretch of a bond to one of its atoms is too low, by up to about half where that atom is much the lighter. Reactants and products are each at their lowest found, and apart, from runs that aren't among those timed here. Atoms count as bonded within 1.22 times the sum of their covalent radii plus 0.1 Å, and hollows of different stacking aren't told apart.", "search": "The learned potential PET-MAD began 18 scans and 40 guesses with the bonds half made, and refined the lowest, which it also tried at 24 other places. Another learned potential climbed from 32 copies of the lowest tops. DFT tried 3 of the lowest paths, and a lower one may exist. Moves between sites and conformers are taken to be faster than the step. One calculator jumped between all these structures, which is the likely cause of any warning on its trajectory's energy.", "known_errors": ["Against 15 barriers of small molecules on Ru, Rh, Ir and NiAl, derived from measurements (three are those of functionals that match molecular beams, one of them RPBE), the mean absolute error was 0.41 eV (46% of the mean size) in rev-vdW-DF2, 0.50 (55%) in r²SCAN+rVV10, 0.35 (39%) in optB88-vdW and 0.16 (18%) in RPBE. On average rev-vdW-DF2 put the 7 from the gas 0.56 eV (77%) too low, the 5 splittings on the surface 0.29 eV (31%) too low and the 3 recombinations 0.28 eV (22%) too high. In rev-vdW-DF2, 29 differences between them of over 0.2 eV (0.87 on average) were 58% off, and 86% had the right sign. So rev-vdW-DF2 missed our pass mark (0.2 eV and 25%, with differences under 50% off and 85% right in sign). RPBE met it. Trends between faces are barely tested. No measured case had a halogen, a precursor or a large ligand, or was on Mo or a silicide.", "A random 162 steps were searched again on PET-MAD alone, about three times as hard and from another seed. In rev-vdW-DF2 its top was over 0.1 eV lower (about 14% of a typical barrier) in 24, and that much higher in 11. Only 10 of the lower ones were converged saddles that lead to the products, and those were at most 0.5 eV lower.", "As a test of the program alone, VASP made r²SCAN+rVV10 single points on the same structures for 1099 steps of smaller fragments without spin. Its barriers differed from our DFT code's by a mean 0.004 eV (0.6% of their mean size), and by at most 0.03."], "outcome": "The top is a saddle that was converged on DFT's forces, with a negative curvature along its mode. DFT relaxations from its two sides gave the structures before and after it. Those could stop at 0.05 eV/Å, so either may be a shelf and no true minimum.", "top_above_the_reactants_eV": {"rev-vdW-DF2": 1.36, "r²SCAN+rVV10": 1.42, "optB88-vdW": 1.35, "RPBE": 1.4, "range": "0.07 eV, 5% of their mean size (0.07 eV without RPBE)"}, "reaction_energy_eV": {"rev-vdW-DF2": -0.09, "r²SCAN+rVV10": -0.16, "optB88-vdW": -0.13, "RPBE": -0.14, "range": "0.07 eV, 54% of their mean size (0.07 eV without RPBE)", "signs": "agree"}, "rates": {"about": "By transition-state theory, at kT/h over the highest in free energy of the top and the two sides, with no tunnelling, diffusion or count of equivalent paths. Where two fragments meet, a constant is per site, and is to be multiplied by both coverages. The adsorbate's atoms vibrate harmonically on a rigid slab, with imaginary modes and those under 50 cm⁻¹ raised to that, which understates the entropy of what is loosely bound.", "°C": [200, 300, 400], "forward": {"rev-vdW-DF2_zero_point_change_to_the_top_eV": -0.2, "rev-vdW-DF2_prefactor_over_the_top_at_300_°C_per_s": "6.7e+12", "log10_rate_constant_per_s": {"rev-vdW-DF2": [0.4, 2.6, 4.2], "r²SCAN+rVV10": [-0.2, 2.1, 3.7], "optB88-vdW": [0.6, 2.8, 4.3], "RPBE": [0.0, 2.3, 3.9], "range": [0.8, 0.7, 0.6], "range_without_RPBE": [0.8, 0.7, 0.6]}}, "backward": {"rev-vdW-DF2_zero_point_change_to_the_top_eV": 0.01, "rev-vdW-DF2_prefactor_over_the_top_at_300_°C_per_s": "4.1e+11", "log10_rate_constant_per_s": {"rev-vdW-DF2": [-4.0, -1.3, 0.6], "r²SCAN+rVV10": [-5.3, -2.4, -0.3], "optB88-vdW": [-4.2, -1.5, 0.4], "RPBE": [-4.9, -2.1, -0.1], "range": [1.3, 1.1, 0.9], "range_without_RPBE": [1.3, 1.1, 0.9]}}}, "in_rev-vdW-DF2": {"apart": {"CNH2*": "C to 2 Rh", "CNH*": "C to 1 Rh", "H*": "H to 1 Al and 2 Rh"}, "along_the_path": {"before": {"eV_against_the_top_on_the_structures_mesh": -0.23, "parting_N2–H3_Å": 1.03, "bonded": "C to 1 Rh"}, "top": {"eV_against_the_top_on_the_structures_mesh": 0.0, "parting_N2–H3_Å": 1.25, "bonded": "C to 1 Rh"}, "after": {"eV_against_the_top_on_the_structures_mesh": -1.34, "parting_N2–H3_Å": 3.8, "bonded": "C to 1 Rh; H to 1 Rh"}}, "at_the_top": {"bonds_to_the_slab_Å": {"C1–Rh(s)": [1.89]}, "own_bonds_Å": {"C1–N2": 1.27, "N2–H3": 1.25, "N2–H4": 1.02}, "bader_charge_e": -0.22, "bader_charges_e": {"C1": 0.41, "N2": -1.26, "H3": 0.2, "H4": 0.43}, "work_function_eV": {"clean": 5.05, "with_it": 4.39}, "d_band_centre_of_the_bonded_atoms_when_clean_eV": -1.61, "largest_move_of_a_slab_atom_Å": 0.21, "wavenumbers_cm-1": "1044i 95 198 333 402 402 466 731 1015 1306 1552 3438", "structure_Å": "C1 0.00 0.00 1.74; N2 -0.92 0.65 2.33; H3 -1.75 1.24 1.60; H4 -1.05 0.74 3.34; Rh(s) 0.64 -0.46 0.02"}}, "run_times": ["a search for a fragment's poses with the learned potential PET-MAD (68 atoms): 103 s on 16 vCPUs (AMD EPYC).", "a search for a step's saddles with the learned potential PET-MAD (68 atoms): 715 s on 16 vCPUs (Intel Xeon).", "rev-vdW-DF2 search for a saddle and its ends in our DFT code, with the learned potential PET-MAD choosing the steps (68 atoms): 992 s on 16 vCPUs (Intel Xeon).", "rev-vdW-DF2 relaxation of a slab in our DFT code (64 atoms): 21 s on 16 vCPUs (AMD EPYC).", "rev-vdW-DF2 single point on a slab in our DFT code, with a search for lower electronic states, 3 runs (64 to 68 atoms): 12 to 417 s each on 16 vCPUs (AMD EPYC, Intel Xeon).", "r²SCAN+rVV10 single point on a slab in our DFT code, with a search for lower electronic states, 2 runs (64 to 68 atoms): 55 to 198 s each on 16 vCPUs (AMD EPYC, Intel Xeon).", "optB88-vdW single point on a slab in our DFT code, with a search for lower electronic states, 2 runs (64 to 68 atoms): 19 to 30 s each on 16 vCPUs (AMD EPYC).", "RPBE single point on a slab in our DFT code, with a search for lower electronic states, 2 runs (64 to 68 atoms): 16 to 26 s each on 16 vCPUs (AMD EPYC).", "searches for saddles and their ends with a learned potential, and not DFT (68 atoms): 18 s on one shared H100.", "rev-vdW-DF2 force constants of an adsorbate by finite differences in our DFT code (68 atoms): 253 s on 16 vCPUs (AMD EPYC)."]}